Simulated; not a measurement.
{"formula": "MnTa2S6", "space_group": "P-1", "property": "magnetic ordering temperature, exchange couplings and magnons", "method": {"name": "r²SCAN+rVV10 fit to collinear orders' energies, with a classical Monte Carlo", "program": "The DFT code and UppASD 6.0.2", "known_error": "On insulators in our tests, it came within a quarter of the measured ordering temperature for 8 of 17, and was mostly too high."}, "notes": ["These values belong to the calculated collinear order, which may well not be the real one, and another order would have others.", "The couplings are from the energies of collinear orders, with the relaxed crystal held. 13 runs were made, in cells of up to 36 atoms. The k-meshes have 24 to 54 points.", "The Curie–Weiss temperature is much rougher than an ordering temperature, and can have the wrong sign where couplings compete.", "A coupling's neighbours are the number of such pairs that an atom of its first site has, on average.", "With the same couplings, quantum spins S would have mean-field and Curie–Weiss temperatures (S + 1)/S times as large as these classical ones.", "For Cr, Mn, Fe and Ni, r²SCAN's couplings are about 1.2 to 2.2 times too strong (judging by Alaei et al., arXiv:2504.15764). Classical spins order too low, which partly hides that in the temperature.", "The values leave out spin–orbit coupling.", "The remaining notes are on the crystal's structure and ground state.", "r²SCAN+rVV10 can choose the wrong magnetic order, or give one to a crystal that really has none."], "caution": "Some of these results are doubtful; see the notes after them.", "values": {"neel_temperature_K": null, "mean_field_temperature_K": null, "curie_weiss_temperature_K": -69, "model_keeps_the_order": null, "magnon_bandwidth_meV": null, "mean_spins_with_what_they_induce_μB": {"Mn": 5.0}, "chief_couplings": [{"pair": "Mn–Mn", "distance_Å": 3.45, "neighbours": 2, "spins": "opposed", "J_meV": -8.3}, {"pair": "Mn–Mn", "distance_Å": 8.11, "neighbours": 2, "spins": "parallel", "J_meV": -0.7}]}, "structure": {"cell": {"a": 3.447, "b": 7.203, "c": 8.105, "alpha": 75.71, "beta": 77.91, "gamma": 89.57}, "sites": [["Mn", "1a", 0, 0, 0], ["Ta", "2i", 0.3813, 0.675, 0.3079], ["S", "2i", 0.1674, 0.5778, 0.655], ["S", "2i", 0.1711, 0.0982, 0.657], ["S", "2i", 0.4981, 0.7482, 0.0084]], "relaxed_in": "r²SCAN+rVV10", "starting_structure": "a calculated one from the Alexandria database"}, "ground_state": {"method": "r²SCAN+rVV10", "program": "dft", "energy_above_hull_meV_per_atom": 31, "magnetic_order": "antiferromagnetic"}, "notes_on_the_results": {"notes": ["They are fitted to E = −Σ J e·e over pairs of unit vectors, so a positive J favours parallel spins. There are 4 couplings, out to 8.1 Å, which take in those of longer bonds. Of the couplings, 2 are too small to tell from none, and taken as none. The fit misses the energies by 0.72 meV per spin, where those energies span 18 meV per spin. So large a misfit could hide weak couplings that matter, so the results are rough.", "All of one atom's couplings add up to: Mn +15.2 meV. In such a sum each counts as positive where it favours this order. In the model, parallel spins lie 17 meV per spin above this order, with the structure held.", "Cooled in UppASD, the model ends in a spiral or canted state, 1.4 meV per spin below this order. That gain is 15.3% of the cooled state's energy. In that state the Mn–Mn pairs at 8.11 Å that are parallel in this order have a mean cosine of −1.00. The gain is under twice what the fit misses its own energies by, so it doesn't show which state is really lower.", "In a classical Monte Carlo (UppASD) the cooled state orders at 17 K, against 69 K in mean field. Since that state isn't the collinear order that was calculated, neither of its temperatures is given as a value. In one direction its order has next to no stiffness, since its layers or chains are hardly coupled or since couplings cancel, and a lone layer or chain of such spins never quite orders. So the Monte Carlo's figure is only an estimate: the temperature at which the order spreads across the finite sample that was simulated, or across one of its layers. Whether and where the real crystal orders would depend on its anisotropy and on quantum fluctuations, which are left out.", "The remaining notes are on the crystal's structure and ground state.", "The crystal's relaxation began in space group C2/m with 9 atoms in the primitive cell, and didn't keep that symmetry.", "Calculated moments can open a gap as narrow as this crystal's in one that is really a metal, as r²SCAN's do in TaSe₂, though a real gap may also be wider."]}, "run_times": {"this_property": ["r²SCAN+rVV10 single point, 13 runs (spin-polarised): from 10 s (18 atoms, 54 k-points) to 32 s (36 atoms, 24 k-points) on 16 vCPUs (AMD EPYC), summing to 4.8 min.", "UppASD, classical Heisenberg Monte Carlo temperature scan with the model's ground state (2 spins and 4 couplings per cell, supercells of some thousands of spins): 46 s on 16 vCPUs (AMD EPYC).", "Together these used 88 vCPU-minutes."]}}